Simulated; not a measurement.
{"formula": "Tb5Mg24", "space_group": "I-43m", "property": "Bader charges", "method": {"name": "r²SCAN, with Bader's analysis of the density", "program": "our DFT code", "known_error": "In our tests on ten compounds of lanthanides with 4f in the core, our DFT code's charge on the lanthanide was 0.03 to 0.08 e higher than VASP's, and no other element's differed by more."}, "notes": ["Sites are numbered by element in the order of the structure's list, and are given only where an element's atoms differ by 0.05 e or more.", "A Bader charge is not an oxidation state: in a salt it's usually smaller, and in an alloy it also counts how the atoms share the space.", "Our own script averages the atoms' charges, and gives any maximum of the density on a bond between two like atoms of a non-metal or metalloid to those atoms.", "Electrons between the atoms, as in an electride, count as an atom's unless the density has a maximum there.", "The remaining notes are on the crystal's structure and ground state.", "Tb is calculated as trivalent, with its 4f electrons held in the core, so their moment and levels are left out. Its PAW file is pslibrary's, regenerated with an added f projector that was set by agreement with VASP."], "caution": "Some of these results are doubtful; see the notes after them.", "structure": {"cell": {"a": 11.25}, "sites": [["Tb", "2a", 0, 0, 0], ["Tb", "8c", 0.1873, 0.1873, 0.1873], ["Mg", "24g", 0.09, 0.09, 0.7187], ["Mg", "24g", 0.1434, 0.1434, 0.468]], "relaxed_in": "r²SCAN", "starting_structure": "a calculated one from the Materials Project"}, "values": {"mean_charges_e": {"Tb": 0.84, "Mg": null}, "charges_of_unlike_sites_e": {"Tb1": 0.98, "Tb2": 0.8}, "mean_basin_volumes_Å3": {"Tb": 26.0, "Mg": 21.1}, "electrons_outside_the_atoms_per_formula_unit": null}, "ground_state": {"method": "r²SCAN", "program": "our DFT code", "energy_above_hull_meV_per_atom": 13, "magnetic_order_without_4f_moments": "none"}, "notes_on_the_results": {"notes": ["The density has maxima away from the nuclei, whose 7.69 electrons per formula unit belong to no atom.", "Some are so faint that a small change of the density could remove them. Mg has +0.15 e with them and about −0.17 without, so its charge is not settled.", "The basins leave out 11% of the cell, where the density is under 0.001 electrons per bohr³ or belongs to no atom."]}, "run_times": {"this_property": ["Our DFT code, r²SCAN single point with Bader charges (29 atoms, 5×5×5 k-mesh): 33 s on 16 vCPUs (AMD EPYC)."]}}